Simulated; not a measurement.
{"formula": "Ga2O3", "space_group": "C2/m", "property": "point defect", "of": {"defect": "interstitial K"}, "method": {"name": "DD-RSH-CAM supercell at one k-point, with the atoms relaxed from where r²SCAN left them after a search in PBEsol, and corrected for its size, with r²SCAN's changes of energy in a larger supercell of 160 atoms", "program": "VASP 6.6.1, with our DFT code for the band gap and the permittivities, and pydefect 0.10.1 for the correction", "known_error": "This sort of defect wasn't checked systematically, but donors' levels deeper than 0.1 eV were 0.4 eV from measured ones on average, and anion vacancies' 0.2 eV; those tests had no larger supercell and no relaxation in the hybrid. This method failed a later check on impurities of many sorts, though it would have passed without the cases in Ge. It missed 6 of 24 measured levels, and we allowed at most a fifth. With each missed one put at a band edge, it was off by 19% of the gap on average, and a guess of mid-gap by 28%. That leaves out 82 more, which it hadn't settled or hadn't been run for. Of the 17 in hosts other than Ge it missed 3, and was off by 14%, against that guess's 25%."}, "notes": ["Charges from +1 to −1 were calculated, in a supercell of 80 atoms whose images lie 9.5 Å apart. There, at one mean-value k-point, away from Γ, VASP relaxed 21 defect structures with PBEsol, and then, with r²SCAN, the best at each charge that the defect held. A relaxation stops, often at its first step in the second functional, once it is predicted to gain under 4 meV more in the first or 8 meV in the second, and that gain is counted. One that runs out of steps may have up to 50 meV left. The size correction (after Kumagai and Oba) uses a static permittivity of 10.0 to 12.4 by axis.", "Only its likeliest places were calculated, so a lower one may have been missed. Only the nearest neighbours are listed, so longer bonds may be left out.", "The remaining notes are on the crystal's structure and ground state.", "The gap in r²SCAN is typically 20 to 30% too narrow, by our tests."], "caution": "Some of these results are doubtful; see the notes after them.", "structure": {"cell": {"a": 12.255, "b": 3.039, "c": 5.808, "beta": 103.81}, "sites": [["Ga", "4i", 0.0905, 0, 0.2948], ["Ga", "4i", 0.3413, 0, 0.1855], ["O", "4i", 0.1642, 0, 0.6092], ["O", "4i", 0.1733, 0, 0.0635], ["O", "4i", 0.4963, 0, 0.7562]], "relaxed_in": "r²SCAN", "starting_structure": "a measured one from the Crystallography Open Database"}, "values": {"host_band_gap_eV": 5.73, "stable_charges": [1, 0], "transition_levels": [{"charges": "+1/0", "above_valence_band_eV": 5.7, "below_conduction_band_eV": 0.03, "kind": "shallow donor"}]}, "ground_state": {"method": "r²SCAN", "program": "our DFT code", "energy_above_hull_meV_per_atom": 0, "magnetic_order": "none"}, "notes_on_the_results": {"notes": ["VASP then relaxed the perfect cell and two of the defect's structures in DD-RSH-CAM, on the same lattice. The perfect cell's atoms moved by up to 0.05 Å, which gained 0.13 eV, and the defect's structures were given the same moves beforehand. The valence-band top is the perfect cell's highest level, moved by r²SCAN's step from its k-point to the true top. The gap of 5.73 eV is DD-RSH-CAM's by our DFT code on r²SCAN's structure, plus the 0.06 eV by which relaxing widened it at the cell's k-point. DD-RSH-CAM's share of exact exchange falls from 100% at short range to 26% at long range, which is the inverse of the crystal's electronic permittivity, and is half way between at 0.3 Å.", "With r²SCAN, VASP also relaxed the states that are stable or nearly so in a larger supercell, of 160 atoms whose images lie 12.2 Å apart, and corrected them likewise. That changed their energies by +0.27 eV at +1. DD-RSH-CAM wasn't run in that cell, and its energies at those charges are given the same changes.", "As the Fermi level rises through the gap, the defect's charge goes from +1 to 0. (+1/0) is shallow: no deeper state of its electron was found, and a hydrogen-like model with a calculated band mass of 0.26 free-electron masses binds it by roughly 0.03 eV. No negative state was found to be stable in the gap.", "Counting from the valence-band top, the study from r²SCAN's energies, in HSE06's gap of 4.2 eV, has (+1/0) shallow, about 0.03 eV from the conduction-band bottom by a hydrogen-like model.", "At a charge of +1, it has 4 O at 2.22 to 2.42 Å, and one Ga atom has moved 1.5 Å away from it.", "In DD-RSH-CAM some of the charge is in a band at a charge of 0, so that state is left out.", "The defect's own relaxation in DD-RSH-CAM gained 0.19 eV at +1.", "These further numbers aren't settled. A state at a charge of 0 isn't counted, since some of the charge is in a band. If it is counted, then by DD-RSH-CAM's own states, at +1 and 0, (+1/0) lies 0.07 eV inside the conduction band. The energy of so spread an electron depends on the cell. At its one k-point, the perfect crystal's lowest empty level lies 0.94 eV above the conduction-band bottom, and the electron gains up to 0.50 eV by exchange with itself.", "A shallow level's depth isn't the hybrid's own, since the model takes its mass and permittivity from the study in r²SCAN. In our tests on nine oxides of Zn, Cd or main-group metals, DD-RSH-CAM's gap was always wider than the measured one, by 0.7 eV on average. So this gap may be too wide, and levels may lie nearer one edge or both than is given.", "The functionals r²SCAN, HSE06 and DD-RSH-CAM agree that this defect can turn positive (a donor level), and that it is stable at a charge of +1 and 0. A level counts here however deep it is, and needn't dope the crystal. The one level that can be compared is (+1/0): r²SCAN, HSE06 and DD-RSH-CAM make it shallow by the same hydrogen-like model, and differ by under 1% of the gap. These results aren't independent: each hybrid starts from r²SCAN's structures and spins and tries no other charge, and r²SCAN takes HSE06's band edges.", "Across a series of dopants between the atoms in this crystal, r²SCAN, HSE06 and DD-RSH-CAM mostly agree on the trend of the levels that all three give as values. Among 9 dopants, 30 pairs of those levels have the same charges and lie at least 5% of the gap apart in some functional, and all three put 28 of these pairs in the same order. That leaves out any level that one of them doesn't settle, on which they may agree less. On whether a dopant can turn positive, negative, both or neither anywhere in the gap, they agree for 9 of the 9 whose stable charges all three give."]}, "run_times": {"this_property": ["Our DFT code, r²SCAN DFPT permittivity and Born charges with their ground state (10 atoms, 96 k-points, further k-points of its own for the field's response): 20 s on 4 vCPUs (AMD EPYC 9R45).", "Our DFT code, RPA@r²SCAN dielectric matrix at one q-point with its ground state (10 atoms, 6 k-points, 943 empty bands, 150 eV screening cutoff): 6 s on 16 vCPUs (AMD EPYC).", "Our DFT code, DD-RSH-CAM single point (10 atoms, 72 k-points): 25 s on 16 vCPUs (AMD EPYC).", "Our DFT code, DD-RSH-CAM's screened stand-in single point with band energies (10 atoms, 72 k-points, bands at 5 k-points): 52 s on 16 vCPUs (AMD EPYC).", "Our DFT code, r²SCAN single point (10 atoms, 96 k-points): 14 s on 4 vCPUs (Intel Xeon).", "Our DFT code, HSE06 single point with band energies (10 atoms, 72 k-points, bands at 5 k-points): 32 s on 16 vCPUs (Intel Xeon).", "Our DFT code, r²SCAN single point with band energies (10 atoms, 200 k-points, bands at 4 k-points): 5 s on 4 vCPUs (Intel Xeon).", "Our DFT code, r²SCAN DFPT Γ-point phonons, permittivity and Born charges with their ground state (10 atoms, 96 k-points, further k-points of its own for the field's response): 20 s on 16 vCPUs (Intel Xeon).", "pydefect, finite-size charge corrections, 22 runs: 2 to 4 s each on 4 vCPUs (AMD EPYC), summing to 61 s.", "Its runs, timed or not, include those on the perfect crystal, and the semilocal search for the defect's structures."]}}